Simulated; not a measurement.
{"formula": "RbZnInCl6", "space_group": "P-31c", "property": "Bader charges", "method": {"name": "r²SCAN+rVV10, with Bader's analysis of the density", "program": "our DFT code", "known_error": "In our tests on over 100 crystals, our DFT code's and VASP's mean charges of an element differed by 0.01 e in the median, and by about 0.3 e at most, in perchlorates, where our DFT code's match a calculation with all the electrons."}, "notes": ["A Bader charge is not an oxidation state: in a salt it's usually smaller, and in an alloy it also counts how the atoms share the space.", "Our own script averages the atoms' charges, and gives any maximum of the density on a bond between two like atoms of a non-metal or metalloid to those atoms.", "The remaining notes are on the crystal's structure and ground state.", "The gap of a halide in r²SCAN+rVV10 is typically 25 to 35% too narrow, by our tests."], "values": {"mean_charges_e": {"Rb": 0.89, "Zn": 1.24, "In": 1.76, "Cl": -0.65}, "mean_basin_volumes_Å3": {"Rb": 28.5, "Zn": 10.3, "In": 13.5, "Cl": 31.3}}, "structure": {"cell": {"a": 6.432, "c": 14.538}, "sites": [["Rb", "2b", 0, 0, 0], ["Zn", "2c", "1/3", "2/3", 0.25], ["In", "2d", "2/3", "1/3", 0.25], ["Cl", "12i", 0.0077, 0.3712, 0.1519]], "relaxed_in": "r²SCAN+rVV10", "starting_structure": "a calculated one from the Alexandria database"}, "ground_state": {"method": "r²SCAN+rVV10", "program": "our DFT code", "energy_above_hull_meV_per_atom": 24, "magnetic_order": "none"}, "notes_on_the_results": {"notes": ["The basins leave out 8% of the cell, where the density is under 0.001 electrons per bohr³."]}, "run_times": {"this_property": ["Our DFT code, r²SCAN+rVV10 single point with Bader charges (18 atoms, 108 k-points): 7 s on 16 vCPUs (AMD EPYC)."]}}